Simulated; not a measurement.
{"material": "amorphous SiO₂/largely crystalline HfO₂ with an oxide layer of 50% Ba and 50% Ta", "family": "dipole layers between amorphous silica and largely crystalline hafnia", "design": {"dopant": "Ta", "codopant": "Ba", "share": 50}, "added_cations_1e14_per_cm2": {"Ba": 3.63, "Ta": 3.63}, "method": "Learned potentials made this structure. NEP89 quenched the two films, and PET-MAD relaxed them, and then, with every mass set to 25 u, melted the middle of the stack at 5000 K, held it at 3200 K for 4.5 ps, cooled it to 1400 K in 9 ps and then to 100 K, and relaxed it. r²SCAN at 500 eV (PAW, Γ point, dipole correction) then relaxed it for up to 12 steps, towards 0.12 eV/Å. Atoms tagged 0 stayed where the potentials put them, and those tagged 2 moved as one body. The undoped stacks' and crystalline oxides' values were calculated beforehand in the DFT code, with the same PAW files. A threshold shift is the vacuum step of a blank, which is the same stack with a layer of HfO₂, less this stack's.", "check_against_measurements": "This method missed its check: for six elements, differences between mean shifts were 0.32 V off, where 0.25 was allowed and predicting no change gives 0.44. That supports a large change's direction, and not its size. The other quantities are unchecked. No measured shift was compared for Ba.", "limits": "There is no silicon channel, gate metal or fixed charge, and the layer was put at the interface by hand. The potentials have no explicit long-range electrostatics. PET-MAD's energies favour large dipoles more than r²SCAN's do, so it probably exaggerates differences between layers. The slab's free faces can set its gap. The melt's height is fixed by an assumed volume for each oxide, which the added thickness mostly repeats.", "note": "This is one small glass. Its step scatters from glass to glass by 0.6 to 1.2 V, depending on the layer, so only the mean of many is a prediction. A state's shares are as the DFT code divides it among the atoms, and another division would give other shares.", "zero_of_the_shifts": "The blank only adds HfO₂ to HfO₂, which should shift nothing, yet its vacuum step lies 0.26 ± 0.05 V from that of the stack with no layer, for an unknown cause. So the zero of these shifts is unsure by about that much, and those from the blank were mostly more negative than the measured ones.", "threshold_shift_of_all_cells_V": {"mean": -0.731, "standard_error": 0.082, "cells": 128, "mean_from_the_stack_with_no_layer": -0.466}, "r2SCAN": {"vacuum_step_hafnia_less_silica_eV": -1.604, "slab_gap_eV": 3.637, "highest_filled_state_shares": {"O": 0.95, "Si": 0.04, "Hf": 0.0, "Ba": 0.01, "Ta": 0.0}, "lowest_empty_state_shares": {"O": 0.35, "Si": 0.0, "Hf": 0.18, "Ba": 0.0, "Ta": 0.46}, "threshold_shift_V": -0.292, "largest_force_left_eV_per_angstrom": 0.077, "dopants": {"Ba": {"effective_coordination_number": 5.96, "oxygen_bond_angstrom": 2.732, "share_of_its_oxygens_on_Si": 0.59, "share_of_its_oxygens_on_Hf": 0.41}, "Ta": {"effective_coordination_number": 4.94, "oxygen_bond_angstrom": 1.944, "share_of_its_oxygens_on_Si": 0.27, "share_of_its_oxygens_on_Hf": 0.68}}, "Si_O_Si_bridges": 41, "oxygens_on_one_Si": 14, "O_O_bonds": 0}, "structure_from_the_learned_potentials": {"cell_angstrom": [10.5, 10.5, 30.0], "elements": "O O O O Si Si O Si Si Si Si O O Si O O O O Si O O O Si O O O Si Si O Si Si Si Si O O O O Si O O O Si O Si O O O O Si O O O O O O Si Si O Si O O O O O Si O O O O Si O O Hf O O O O O O O O O O O O O O Hf O Hf O Hf O O Hf O O O O O Hf Hf O Hf O O O O O Hf O Hf Hf Hf O Hf O Hf O Hf O O O O O O Hf Hf Hf O Hf O O O Hf Hf Hf O O O O Hf Hf O Ba Ba Ta O O O O Ba O O O O O Ba O Ta Ta O O O O Ta", "tags": "1110011010111111010010010010010001010111011110111000001101001110101001011121111211222112221122121211212122222221122212121212111222121121211211121111111111111111111111", "positions_angstrom": [[1.358, 2.727, 10.053], [9.709, 2.027, 16.46], [1.415, 3.114, 17.412], [1.158, 9.436, 7.462], [10.282, 9.322, 8.268], [7.398, 7.588, 12.034], [1.373, 5.017, 11.362], [3.871, 9.848, 6.776], [8.428, 1.541, 15.527], [7.702, 5.45, 6.727], [3.856, 0.216, 9.674], [4.49, 8.923, 15.225], [2.385, 8.822, 13.691], [1.412, 7.525, 13.661], [4.659, 10.35, 13.033], [9.059, 1.695, 11.553], [6.388, 6.367, 6.528], [4.722, 4.918, 13.282], [8.786, 3.986, 9.12], [4.925, 8.612, 6.606], [10.17, 4.649, 9.533], [4.45, 1.598, 9.097], [5.206, 7.167, 7.289], [8.79, 7.814, 11.167], [5.641, 7.363, 8.854], [8.546, 9.056, 5.688], [3.618, 9.806, 14.159], [4.771, 2.083, 7.584], [7.656, 3.997, 5.993], [1.209, 4.34, 9.931], [1.164, 9.407, 5.85], [3.706, 4.853, 8.184], [9.131, 0.048, 6.091], [4.927, 4.924, 9.301], [3.899, 6.18, 7.248], [7.828, 3.474, 10.328], [9.299, 10.493, 7.72], [7.646, 2.526, 11.677], [6.785, 9.1, 12.176], [7.765, 6.829, 13.38], [9.624, 7.906, 7.807], [10.141, 8.675, 11.364], [2.974, 0.55, 14.9], [9.962, 0.996, 12.658], [5.022, 9.961, 10.49], [0.422, 7.996, 5.442], [2.703, 0.642, 10.753], [6.517, 6.56, 11.103], [5.293, 6.339, 10.086], [3.931, 3.467, 7.352], [6.352, 2.299, 7.452], [4.395, 0.877, 6.541], [0.125, 0.099, 5.384], [2.744, 9.601, 5.591], [9.313, 1.181, 14.154], [2.078, 2.032, 11.355], [9.46, 7.758, 6.172], [0.617, 7.654, 12.21], [7.792, 2.586, 6.798], [8.871, 6.288, 5.951], [6.507, 1.312, 11.719], [10.028, 9.907, 12.41], [2.235, 6.121, 13.582], [8.246, 1.367, 5.809], [5.79, 10.341, 11.87], [8.867, 2.793, 8.009], [7.675, 3.524, 12.904], [2.251, 5.004, 8.883], [7.91, 5.144, 8.333], [10.294, 3.384, 17.165], [3.472, 9.816, 8.364], [0.054, 9.243, 9.884], [2.052, 2.449, 19.368], [5.926, 6.26, 20.116], [1.659, 9.542, 24.613], [6.092, 8.907, 17.576], [1.709, 5.997, 17.347], [0.934, 0.633, 18.871], [6.661, 4.232, 18.897], [6.902, 6.044, 24.616], [0.703, 9.558, 20.767], [0.641, 6.275, 21.013], [1.974, 7.792, 22.796], [9.717, 9.547, 24.563], [9.713, 6.051, 24.57], [7.901, 0.14, 16.207], [1.438, 4.403, 19.61], [5.754, 0.794, 24.184], [4.504, 4.301, 22.603], [8.346, 6.047, 23.094], [5.854, 9.586, 20.525], [4.915, 0.848, 20.426], [4.504, 0.794, 22.598], [7.23, 4.296, 22.8], [7.709, 6.037, 18.933], [7.228, 0.795, 22.8], [3.466, 5.965, 20.918], [4.46, 6.054, 24.561], [8.572, 5.899, 20.905], [3.394, 0.819, 19.067], [5.758, 4.296, 24.188], [4.935, 4.341, 20.429], [7.228, 7.796, 22.802], [1.972, 6.319, 19.52], [1.977, 0.794, 22.796], [9.756, 0.796, 22.61], [9.716, 2.545, 24.565], [6.903, 9.546, 24.616], [1.974, 4.298, 22.79], [3.092, 9.543, 23.08], [4.461, 9.547, 24.553], [4.895, 7.909, 20.605], [4.321, 8.192, 17.041], [0.511, 0.794, 24.191], [9.755, 4.298, 22.611], [5.754, 7.795, 24.188], [3.103, 3.148, 11.951], [0.512, 4.295, 24.192], [8.083, 8.067, 19.207], [0.509, 7.793, 24.194], [8.613, 0.509, 18.875], [1.658, 6.04, 24.614], [9.414, 8.652, 17.079], [1.659, 2.548, 24.607], [9.412, 3.462, 18.593], [3.446, 2.68, 20.887], [7.47, 2.439, 19.269], [3.094, 6.046, 23.083], [8.344, 9.546, 23.092], [4.461, 2.546, 24.552], [10.146, 4.393, 20.521], [6.902, 2.545, 24.612], [3.741, 3.632, 15.742], [8.746, 9.555, 21.087], [8.346, 2.545, 23.09], [9.838, 7.858, 20.485], [3.093, 2.547, 23.078], [3.821, 4.087, 18.657], [8.05, 6.275, 16.978], [9.756, 7.792, 22.61], [0.603, 2.404, 20.733], [10.067, 6.613, 16.809], [9.946, 0.654, 20.52], [4.503, 7.794, 22.6], [0.776, 10.34, 15.896], [9.644, 5.176, 12.75], [3.193, 4.769, 16.997], [7.207, 2.535, 15.581], [0.962, 1.635, 12.512], [6.067, 1.158, 18.709], [3.598, 7.764, 19.041], [6.581, 4.983, 14.914], [2.7, 9.382, 17.403], [5.988, 2.611, 20.762], [0.426, 7.42, 14.959], [3.938, 6.407, 11.032], [0.958, 8.046, 18.993], [4.956, 1.339, 16.34], [3.296, 9.517, 20.9], [2.137, 9.64, 19.311], [3.274, 5.114, 12.288], [10.08, 4.653, 16.181], [8.619, 2.502, 20.92], [9.84, 6.078, 18.817], [4.416, 6.19, 16.7], [7.926, 9.514, 17.834]]}, "structure_after_r2SCAN": {"cell_angstrom": [10.5, 10.5, 30.0], "elements": "O O O O Si Si O Si Si Si Si O O Si O O O O Si O O O Si O O O Si Si O Si Si Si Si O O O O Si O O O Si O Si O O O O Si O O O O O O Si Si O Si O O O O O Si O O O O Si O O Hf O O O O O O O O O O O O O O Hf O Hf O Hf O O Hf O O O O O Hf Hf O Hf O O O O O Hf O Hf Hf Hf O Hf O Hf O Hf O O O O O O Hf Hf Hf O Hf O O O Hf Hf Hf O O O O Hf Hf O Ba Ba Ta O O O O Ba O O O O O Ba O Ta Ta O O O O Ta", "tags": "1110011010111111010010010010010001010111011110111000001101001110101001011121111211222112221122121211212122222221122212121212111222121121211211121111111111111111111111", "positions_angstrom": [[1.52, 2.672, 10.039], [10.387, 2.133, 16.249], [2.087, 3.267, 17.186], [1.158, 9.436, 7.462], [10.282, 9.322, 8.268], [7.624, 7.485, 11.91], [1.496, 4.928, 11.394], [3.871, 9.848, 6.776], [8.962, 1.68, 15.512], [7.702, 5.45, 6.727], [3.972, 0.171, 9.652], [4.972, 8.834, 15.01], [2.78, 8.864, 13.577], [1.787, 7.589, 13.507], [5.02, 10.331, 12.877], [9.341, 1.765, 11.454], [6.388, 6.367, 6.528], [5.006, 4.89, 13.085], [8.786, 3.986, 9.12], [4.925, 8.612, 6.606], [10.211, 4.547, 9.573], [4.45, 1.598, 9.097], [5.206, 7.167, 7.289], [9.087, 7.647, 11.157], [5.641, 7.363, 8.854], [8.546, 9.056, 5.688], [4.062, 9.785, 14.042], [4.771, 2.083, 7.584], [7.656, 3.997, 5.993], [1.264, 4.279, 9.949], [1.164, 9.407, 5.85], [3.706, 4.853, 8.184], [9.131, 0.048, 6.091], [4.952, 4.902, 9.285], [3.899, 6.18, 7.248], [7.849, 3.478, 10.329], [9.299, 10.493, 7.72], [7.877, 2.506, 11.646], [7.066, 9.021, 11.942], [7.937, 6.774, 13.294], [9.624, 7.906, 7.807], [10.339, 8.654, 11.33], [3.505, 0.54, 14.835], [10.19, 0.999, 12.563], [5.245, 9.956, 10.336], [0.422, 7.996, 5.442], [2.871, 0.551, 10.789], [6.701, 6.488, 10.99], [5.401, 6.305, 10.055], [3.931, 3.467, 7.352], [6.352, 2.299, 7.452], [4.395, 0.877, 6.541], [0.125, 0.099, 5.384], [2.744, 9.601, 5.591], [9.596, 1.273, 14.052], [2.288, 1.984, 11.316], [9.46, 7.758, 6.172], [0.968, 7.735, 12.09], [7.792, 2.586, 6.798], [8.871, 6.288, 5.951], [6.822, 1.237, 11.611], [10.146, 9.896, 12.363], [2.537, 6.142, 13.515], [8.246, 1.367, 5.809], [6.092, 10.282, 11.68], [8.867, 2.793, 8.009], [7.924, 3.434, 12.93], [2.251, 5.004, 8.883], [7.91, 5.144, 8.333], [10.955, 3.506, 16.944], [3.472, 9.816, 8.364], [0.126, 9.283, 9.859], [2.783, 2.585, 19.182], [6.612, 6.369, 19.931], [2.434, 9.673, 24.4], [6.665, 8.945, 17.409], [2.341, 6.134, 17.15], [1.657, 0.794, 18.67], [7.334, 4.341, 18.727], [7.676, 6.175, 24.403], [1.46, 9.701, 20.562], [1.352, 6.404, 20.8], [2.748, 7.923, 22.583], [10.491, 9.678, 24.35], [10.488, 6.182, 24.358], [8.426, 0.266, 16.138], [2.138, 4.539, 19.368], [6.528, 0.925, 23.972], [5.278, 4.432, 22.39], [9.12, 6.178, 22.881], [6.614, 9.696, 20.335], [5.634, 0.936, 20.214], [5.278, 0.925, 22.385], [8.004, 4.427, 22.587], [8.375, 6.139, 18.765], [8.003, 0.926, 22.587], [4.178, 6.069, 20.7], [5.234, 6.185, 24.348], [9.288, 6.013, 20.721], [4.126, 0.944, 18.82], [6.532, 4.427, 23.975], [5.652, 4.436, 20.208], [8.002, 7.927, 22.59], [2.666, 6.463, 19.324], [2.751, 0.925, 22.583], [10.53, 0.927, 22.397], [10.49, 2.676, 24.352], [7.677, 9.677, 24.403], [2.749, 4.429, 22.578], [3.866, 9.674, 22.867], [5.235, 9.678, 24.34], [5.625, 8.04, 20.389], [4.91, 8.208, 16.86], [1.286, 0.925, 23.978], [10.53, 4.429, 22.398], [6.528, 7.926, 23.976], [3.325, 3.093, 11.885], [1.286, 4.426, 23.979], [8.686, 8.164, 19.081], [1.284, 7.924, 23.981], [9.343, 0.636, 18.698], [2.432, 6.172, 24.401], [9.961, 8.783, 16.981], [2.433, 2.679, 24.394], [10.115, 3.585, 18.381], [4.173, 2.78, 20.691], [8.174, 2.541, 19.035], [3.869, 6.177, 22.87], [9.118, 9.677, 22.879], [5.236, 2.678, 24.339], [10.859, 4.509, 20.309], [7.677, 2.676, 24.399], [4.364, 3.701, 15.555], [9.504, 9.692, 20.87], [9.12, 2.676, 22.878], [10.541, 7.977, 20.272], [3.867, 2.678, 22.865], [4.502, 4.082, 18.451], [8.672, 6.347, 16.806], [10.531, 7.924, 22.397], [1.348, 2.55, 20.544], [10.651, 6.74, 16.648], [10.686, 0.8, 20.305], [5.278, 7.925, 22.387], [1.276, 10.381, 15.719], [9.937, 5.148, 12.949], [3.727, 4.763, 16.843], [7.835, 2.751, 15.816], [1.211, 1.576, 12.499], [6.826, 1.167, 18.507], [4.257, 7.915, 18.884], [6.834, 5.013, 14.833], [3.316, 9.454, 17.21], [6.707, 2.691, 20.524], [0.804, 7.556, 14.804], [4.067, 6.433, 11.01], [1.62, 8.171, 18.798], [5.53, 1.362, 16.195], [4.062, 9.69, 20.683], [2.848, 9.777, 19.105], [3.489, 5.06, 12.214], [10.732, 4.772, 15.963], [9.352, 2.645, 20.688], [10.492, 6.207, 18.638], [4.989, 6.199, 16.62], [8.482, 9.641, 17.762]]}, "run_times": ["melt and quench of 2 cells with the learned potential PET-MAD, 64 runs (166 atoms): 1,967 to 9,373 s each on 4 vCPUs (AMD EPYC, Intel Xeon).", "r²SCAN relaxation, 128 runs (166 atoms): 128 to 1,095 s each on 16 vCPUs (AMD EPYC, Intel Xeon).", "HSE06 single point, 4 runs (166 atoms): 546 to 1,048 s each on 16 vCPUs (AMD EPYC, Intel Xeon)."]}